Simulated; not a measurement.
{"formula": "CaRhO3", "space_group": "P6_322", "property": "magnetic ground state among collinear orders", "method": {"name": "r²SCAN", "program": "dft", "known_error": "On oxides and halides that come out as metals without a U in our tests, it told rightly whether a magnet has a net moment or is an antiferromagnet in 25 of 44, and gave moments to 32 of 38 that have no magnetic order. Its competing phases and elements may have used any of our builds. Put on one zero, their energies agreed within 0.13 meV per atom in nine of ten, but about one magnetic run in fifty ended in another state."}, "notes": ["The moments are spins alone, and a site's is that within a sphere whose radius is about 0.4 of its atom's shortest bond. That holds only a third to three quarters of a 4d or 5d ion's spin.", "Without a U, r²SCAN can turn an insulating oxide or halide with moments into a metal.", "r²SCAN can give a metal moments that are too large, or that the real one lacks, and can choose the wrong order."], "caution": "Some of these results are doubtful; see the notes after them.", "values": {"magnetic_order": "antiferromagnetic", "kind_of_order_is_decided_in_this_method": false, "net_moment_μB_per_formula_unit": 0.0, "site_moments_μB": {"Rh": [0.56, -0.56], "O": [0.1, -0.1]}, "list_of_orders": [{"order": "the ground state's order (spins opposed in none of the Rh–Rh pairs at 2.55 Å and 2/3 at 5.50 Å)", "energy_meV_per_magnetic_atom": -4.2}, {"order": "parallel spins (0.3 μB on Rh)", "energy_meV_per_magnetic_atom": 0}, {"order": "spins opposed in half of the Rh–Rh pairs at 2.55 Å and none at 5.50 Å (0.3 μB on Rh)", "energy_meV_per_magnetic_atom": 3.1}, {"order": "spins opposed in half of the Rh–Rh pairs at 2.55 Å and 2/3 at 5.50 Å (0.3 μB on Rh)", "energy_meV_per_magnetic_atom": 4.5}]}, "structure": {"cell": {"a": 5.453, "c": 5.191}, "sites": [["Ca", "2c", "1/3", "2/3", 0.25], ["Rh", "2b", 0, 0, 0.25], ["O", "6g", 0.7205, 0, 0]], "relaxed_in": "r²SCAN", "starting_structure": "a calculated one from the Alexandria database"}, "ground_state": {"method": "r²SCAN", "program": "dft", "energy_above_hull_meV_per_atom": 63}, "notes_on_the_results": {"notes": ["By their coarse meshes of k-points, the list's energies can be several meV off.", "The crystal lies 63 meV per atom above another structure of this formula, one from the Materials Project in space group Cmcm.", "The magnetic order is undecided, since the lowest states are too close to rank with confidence. One of them has a net moment of 1.0 μB per formula unit, and the values are for another. Spins are parallel out to 5.19 Å, and opposed in 2/3 of the Rh–Rh pairs at 5.45 Å and in 2/3 at 6.04 Å. The spins form alternating (100) layers, 4.7 Å apart.", "This is the lowest state found from seven collinear starts. The list's distances and energies, per Rh, are from rougher runs with fewer k-points, on the structure to which parallel spins first relaxed. With the two compared states relaxed and with the full k-points, this state lies 0.7 meV per Rh below parallel spins. The list leaves out the state without moments, which lies at +8.2.", "The ground state leaves out spin–orbit coupling, which is strong on Rh, and can change or remove the moments, and with them the order and any gap."]}}